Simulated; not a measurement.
{"subject": "Segregation of Mg in place of Si to the coincidence interface of Si-terminated CoSi2(111) with Ta-terminated WC-type TaN(0001)", "series": ["Guests in place of Si at the coincidence interface of Si-terminated CoSi2(111) with Ta-terminated WC-type TaN(0001), in which the guest changes", "Mg in place of Si at the interfaces of CoSi2 (fluorite), in which the other material or the faces that meet changes"], "method": "Plane-wave PAW r²SCAN, at a cutoff of 510 eV, with no spin–orbit coupling, zero-point energy or entropy. The periodic cell has 189 sites and one guest for every 0.86 nm² of the interface, 9.9 Å from its images. Its size is fixed, and its second interface, whose atoms are held, is 15.5 Å away across the CoSi2. The learned potential PET-MAD proposed forms at the interface from 78 starts. r²SCAN relaxed 8 of those forms, mostly the likeliest to be lowest. The perfect crystal, in a cell of 96 sites, was searched likewise. Throughout, the perfect crystal included, the guest replaces one Si atom. It may prefer another sort of site, which isn't compared here. A guest beside a vacancy wasn't tried, and a large one may lie lower there. Nor was it tried on the sites of the TaN or inside that, where it may lie lower. Relaxations ran to 0.015 eV/Å, looser than the program's default, on 4 k-points with a Gaussian smearing of 0.25 eV. Each energy is a single point on 24 k-points, at a smearing of 0.15 eV, with a search for lower electronic states, extrapolated to no smearing. In those the program solves a few k-points and interpolates to the rest, which isn't its default, and the search's trials take a coarser mesh. The other cells' meshes are about as dense. The other methods are such single points on r²SCAN's lowest structures, scaled to their own volume of CoSi2: PBEsol (480 eV, lengths × 0.9993) and RPBE (480 eV, lengths × 1.0144). Neighbours are an element's atoms up to 1.25 times as far as its nearest. A segregation energy is a form's energy less that of the guest's lowest form in the perfect crystal, so a negative one means that the interface binds it. Whether the guest would dissolve or precipitate isn't tested.", "known_errors": "In our tests on 6 cases at interfaces, twice the area moved the lowest segregation energy by 0.04 eV on average (8% of the mean size, and at most 0.11 eV), and the change in the work of separation by 0.07 eV on average (8% of the mean size, and at most 0.18 eV). Harder searches on other potentials found a form over 0.05 eV lower, in the bulk or at the interface, in none of 20 random cases, and on the faces in 4 of 20. None of those tests had a compound wire or SiO2. ", "lab_check": "Too few measurements could be compared to pass or fail our segregation energies at interfaces. Against the only one, a loosely measured enthalpy at Al's interface with Al₂O₃, r²SCAN bound the guest too weakly, by 57% of the measured size.", "clean_interface": {"method": "r²SCAN", "surface_cells_of_wire_and_partner": [7, 12], "angle_between_their_shortest_lattice_vectors_deg": 10.9, "wire_strain_percent": 0, "partner_principal_strains_percent": [-2.2, -2.2], "wire_thickness_A": 15.5, "partner_thickness_A": 11.0, "wire_atoms_in_a_full_layer": 21, "wire_atoms_added_at_the_interface": 0, "wires_outer_layers": [{"atoms": 21, "spacing_from_the_partners_first_layer_A": 2.78}], "pairs_across_the_interface": {"Co-N": {"shortest_A": 3.96}, "Co-Ta": {"shortest_A": 2.75, "within_3.55_A": {"pairs_per_nm2": 21.0, "mean_A": 3.06}}, "Si-N": {"shortest_A": 3.57}, "Si-Ta": {"shortest_A": 2.42, "within_3.37_A": {"pairs_per_nm2": 25.7, "mean_A": 2.79}}}, "a_layer_of_the_wire": "It has 3 planes, over which its values are means. The outermost plane is 2.15 Å from the partner's first layer.", "work_of_separation_J_m2": 3.88, "work_of_parting_one_layer_within_the_wire_J_m2": 2.96, "found_by": "learned potentials' searches over translations and the number of the wire's formula units, with the lowest forms relaxed in r²SCAN. The orientation and termination were chosen, and the interface was kept sharp."}, "in_the_perfect_crystal": [{"form": "in place of Si", "r²SCAN": {"site_without_the_guest": {"neighbours": "4 Co at a mean 2.30 Å and 6 Si at a mean 2.66 Å", "Voronoi_volume_A3": 13.5}, "guest_to_neighbours_A": {"Co": [2.41, 2.41, 2.41, 2.41], "Si": [2.69, 2.69, 2.69, 2.69, 2.69, 2.69]}, "guest_Voronoi_volume_A3": 14.6, "largest_move_of_the_host_A": 0.11, "guest_Bader_charge_e": 1.59}}], "at_the_interface": [{"form": "in place of Si, 2.4 Å from the plane", "such_places_per_nm2": 1.17, "r²SCAN": {"site_without_the_guest": {"neighbours": "4 Co at a mean 2.32 Å and 6 Si at a mean 2.68 Å", "Voronoi_volume_A3": 13.5}, "guest_to_neighbours_A": {"Co": [2.48, 2.51, 2.51, 2.52], "Si": [2.65, 2.71, 2.74, 2.76, 2.77, 2.78]}, "guest_Voronoi_volume_A3": 15.3, "largest_move_of_the_host_A": 0.44, "guest_Bader_charge_e": 1.6, "segregation_energy_eV": -0.81}}, {"form": "in place of Si, 2.5 Å from the plane", "such_places_per_nm2": 1.17, "r²SCAN": {"site_without_the_guest": {"neighbours": "4 Co at a mean 2.34 Å and 6 Si at a mean 2.61 Å", "Voronoi_volume_A3": 13.1}, "guest_off_that_site_A": 0.37, "guest_to_neighbours_A": {"Co": [2.45, 2.49, 2.49, 2.52], "Si": [2.67, 2.68, 2.7, 2.71, 2.72, 2.77]}, "guest_Voronoi_volume_A3": 14.9, "largest_move_of_the_host_A": 0.73, "guest_Bader_charge_e": 1.6, "segregation_energy_eV": -0.61}}, {"form": "in place of Si, 2.5 Å from the plane", "such_places_per_nm2": 1.17, "r²SCAN": {"site_without_the_guest": {"neighbours": "4 Co at a mean 2.32 Å and 6 Si at a mean 2.62 Å", "Voronoi_volume_A3": 13.1}, "guest_off_that_site_A": 0.37, "guest_to_neighbours_A": {"Co": [2.43, 2.47, 2.5, 2.51], "Si": [2.65, 2.66, 2.67, 2.73, 2.73, 2.74]}, "guest_Voronoi_volume_A3": 14.7, "largest_move_of_the_host_A": 0.75, "guest_Bader_charge_e": 1.6, "segregation_energy_eV": -0.52}}, {"form": "in place of Si, 2.5 Å from the plane", "such_places_per_nm2": 1.17, "r²SCAN": {"site_without_the_guest": {"neighbours": "4 Co at a mean 2.36 Å and 6 Si at a mean 2.60 Å", "Voronoi_volume_A3": 13.1}, "guest_to_neighbours_A": {"Co": [2.38, 2.38, 2.61, 2.61], "Si": [2.48, 2.59, 2.59, 2.63, 2.66, 2.75]}, "guest_Voronoi_volume_A3": 14.2, "largest_move_of_the_host_A": 0.19, "guest_Bader_charge_e": 1.59, "segregation_energy_eV": -0.49}}, {"form": "in place of Si, 2.4 Å from the plane", "such_places_per_nm2": 1.17, "r²SCAN": {"site_without_the_guest": {"neighbours": "4 Co at a mean 2.33 Å and 6 Si at a mean 2.60 Å", "Voronoi_volume_A3": 12.9}, "guest_to_neighbours_A": {"Co": [2.4, 2.48, 2.53, 2.54], "Si": [2.58, 2.64, 2.65, 2.65, 2.66, 2.69]}, "guest_Voronoi_volume_A3": 14.2, "largest_move_of_the_host_A": 0.32, "guest_Bader_charge_e": 1.6, "segregation_energy_eV": -0.47}}, {"form": "in place of Si, 2.5 Å from the plane", "such_places_per_nm2": 1.17, "r²SCAN": {"site_without_the_guest": {"neighbours": "4 Co at a mean 2.35 Å and 6 Si at a mean 2.60 Å", "Voronoi_volume_A3": 13.1}, "guest_to_neighbours_A": {"Co": [2.38, 2.39, 2.54, 2.59], "Si": [2.51, 2.58, 2.64, 2.65, 2.67, 2.71]}, "guest_Voronoi_volume_A3": 14.2, "largest_move_of_the_host_A": 0.16, "guest_Bader_charge_e": 1.6, "segregation_energy_eV": -0.42}}, {"form": "off its site, 2.6 Å from the plane, with one Si site (the tightest) left empty 1.7 Å away", "such_places_per_nm2": 1.17, "r²SCAN": {"site_without_the_guest": {"neighbours": "3 Co at a mean 2.20 Å, 3 Si at a mean 2.57 Å and 3 Ta at a mean 2.72 Å", "Voronoi_volume_A3": 12.6}, "guest_off_that_site_A": 1.74, "guest_to_neighbours_A": {"Si": [2.47, 2.55, 2.59, 2.61, 2.65, 2.75, 2.92], "Co": [2.57, 2.64, 2.71, 2.77, 2.94]}, "guest_Voronoi_volume_A3": 14.1, "largest_move_of_the_host_A": 1.58, "guest_Bader_charge_e": 1.62, "segregation_energy_eV": 0.26}}, {"form": "in place of Si, 1.0 Å from the plane (the roomiest site)", "such_places_per_nm2": 1.17, "r²SCAN": {"site_without_the_guest": {"neighbours": "3 Co at a mean 2.28 Å, 3 Si at a mean 2.64 Å and 3 Ta at a mean 2.70 Å", "Voronoi_volume_A3": 14.0}, "guest_to_neighbours_A": {"Co": [2.35, 2.41, 2.43], "Si": [2.58, 2.61, 2.71], "Ta": [2.69, 2.86, 2.92]}, "guest_Voronoi_volume_A3": 15.3, "largest_move_of_the_host_A": 0.25, "guest_Bader_charge_e": 1.54, "segregation_energy_eV": 0.93}}], "lowest_form": {"segregation_energy_eV": {"r²SCAN": -0.81, "PBEsol": -0.82, "RPBE": -0.83}, "agreement": "The methods agree on the sign. In r²SCAN, PBEsol and RPBE the interface binds the guest. They span 0.02 eV, or 2% of the largest."}, "cohesion": {"method": "The cell is parted between its two materials by 13 Å of vacuum, with a dipole correction, and relaxed. The change in the work of separation is the guest's energy on the faces less that in its lowest form at the interface (Rice and Wang's measure), so a positive one strengthens it and a negative one embrittles it. This is ideal brittle parting, with no plasticity, and it matters only as far as the guest gathers there. r²SCAN relaxed 3 of the potential's forms on the faces. The two materials stay joined at the cell's second interface.", "lab_check": "This sort missed its lab check, of the sign of a guest's effect on adhesion. With the guest in the lowest form that counted on either face, r²SCAN (in some cases r²SCAN+rVV10) had the right sign in 12 of 13 cases where it lowers a measured adhesion, and in 6 of 11 where it raises one (3 of 11 before we found values on oxides' faces unsound, and stopped counting them). With the guest kept on the wire's face those were 9 of 13 and 9 of 11. Most of the measurements are loose, and a bare face can be far more reactive than a real one.", "with_the_guest_on_the_face_of_the_wire": {"form": "in place of Si, 0.7 Å beyond the outermost plane of the face of CoSi2", "r²SCAN": {"site_without_the_guest": {"neighbours": "3 Co at a mean 2.27 Å and 3 Si at a mean 2.59 Å"}, "guest_off_that_site_A": 0.73, "guest_to_neighbours_A": {"Co": [2.56, 2.56, 2.56], "Si": [3.08, 3.09, 3.09, 3.78, 3.78, 3.78, 3.8, 3.8, 3.8]}, "largest_move_of_the_host_A": 0.07, "guest_Bader_charge_e": 1.38, "change_in_work_function_eV": -0.65, "segregation_energy_eV": -1.01}, "change_in_work_of_separation_eV_per_guest": {"r²SCAN": -0.21, "PBEsol": -0.2, "RPBE": 0.03}, "at_this_coverage": {"r²SCAN": {"J_m2": -0.04, "percent_of_the_clean_work": -1.0}}, "agreement": "In r²SCAN and PBEsol it lowers the work of this parting, which may not be the easiest. In RPBE the value is within 0.05 eV of zero. They span 0.24 eV, or 114% of the largest."}, "with_the_guest_on_the_face_of_the_other_material": "No form there counted, so there's no value, though that parting may be the easier one.", "notes_on_the_results": {"doubts": ["The clean CoSi2 parts more easily within itself, so this isn't where the joint would break, and its own atoms may also gain by staying on the other face."]}}, "structure": {"about": "The lowest form at the interface, relaxed in r²SCAN, in Å, from the guest outwards. The interface is normal to z.", "cell": [[9.396, 3.255, 0.0], [-7.517, 6.51, 0.0], [-0.164, 0.915, 26.537]], "atoms": "Mg 0.00 0.00 0.00; Co -0.17 2.24 1.05; Co -1.92 -1.30 0.95; Co 2.08 -1.00 0.98; Co 0.02 -0.07 -2.52; Si 0.13 -2.35 1.23; Si -0.01 2.09 -1.73; Si -2.22 1.00 1.27; Si 2.09 1.38 1.15; Si -1.83 -1.17 -1.72; Si 1.89 -1.12 -1.70; Si -3.62 -0.11 -0.35; Si 1.64 3.27 -0.21; Ta -0.18 -1.35 3.41; Si 1.84 -3.22 -0.22; Si 3.72 0.03 -0.29; Si -1.91 3.20 -0.24; Si -1.95 -3.27 -0.21; Ta -1.05 1.31 3.43; Ta 1.66 0.71 3.43; Si 1.88 0.99 -3.29; Si -1.82 1.03 -3.32; Si -0.01 -2.24 -3.28; Co -3.83 2.08 0.25; Co 3.72 2.38 0.15; Co 1.90 3.19 -2.45; Co -1.83 3.22 -2.50; Co -0.13 -4.42 0.68; Co -3.69 -0.10 -2.61; Co 1.86 -3.31 -2.47; Co 3.78 -0.12 -2.54; Ta -2.97 -0.84 3.35; Si -0.19 4.40 1.18; Co -1.89 -3.34 -2.47; Si -4.01 -1.98 1.19; Si 3.79 -2.43 1.23; Si -3.72 2.08 -1.95; Si -0.01 -4.39 -1.71; Ta 2.59 -1.97 3.41; Si 3.82 2.04 -2.01; Si 0.01 -0.10 -4.82; Ta 0.85 3.44 3.33; N 0.14 0.22 4.90; Ta -2.03 -3.55 3.17; Ta 0.76 -4.14 3.31; Si 0.03 4.28 -3.29; Ta -3.92 1.86 3.25; N -1.75 -1.95 4.79; Si 3.76 -2.26 -3.30; Si -3.73 -2.29 -3.33; N 1.06 -2.51 4.83; N -2.67 0.77 4.80; Ta 4.50 0.15 3.32; Co 5.50 -0.98 0.82; N -0.76 2.94 4.81; N 2.96 -0.35 4.85; N 2.05 2.37 4.82; Si -5.62 1.14 1.22; Si 5.62 -1.14 -1.66; Co 1.89 0.99 -5.58; Co -1.87 0.99 -5.59; Co 0.01 -2.27 -5.57; Si 1.89 3.16 -4.79; Si -1.86 3.16 -4.82; Si 3.77 -0.11 -4.84; Si -1.87 -3.35 -4.81; Si 1.88 -3.35 -4.81; Si -3.75 -0.10 -4.89; Ta -0.17 -1.42 6.27; Ta -1.11 1.31 6.28; Ta 1.72 0.76 6.28; Si -5.63 1.03 -3.31; Ta -5.78 -0.41 3.28; Si 0.01 2.07 -6.34; Si 1.89 -1.19 -6.36; Si -1.86 -1.19 -6.37; N -4.55 -1.44 4.79; Ta 5.51 -2.49 3.27; N -3.59 3.47 4.78; Ta -2.99 -0.87 6.24; Co 0.02 4.24 -5.57; Ta 2.66 -1.97 6.26; Co 3.76 -2.28 -5.59; Co -3.75 -2.27 -5.61; Ta 0.78 3.48 6.24; N -5.48 1.28 4.75; Ta -2.05 -3.58 6.21; N 5.80 -0.88 4.74; Ta -3.92 1.84 6.23; Si -3.76 2.06 -6.35; Si 3.76 2.07 -6.37; Ta -2.03 4.01 6.23; N 0.15 0.22 7.71; Ta 4.54 0.21 6.24; Si 0.00 -4.43 -6.37; Co -5.65 0.99 -5.58; N -1.74 -1.96 7.69; Si -1.87 0.96 -7.88; Si 1.91 0.95 -7.87; N 1.09 -2.51 7.70; N -2.68 0.76 7.70; Si 0.00 -2.29 -7.87; N 2.98 -0.33 7.71; N -0.79 2.94 7.70; N 2.04 2.39 7.72; Ta -5.80 -0.33 6.24; Si 5.65 -1.20 -6.34; Co 0.04 2.03 -8.64; Si 0.01 4.23 -7.87; Co 1.88 -1.22 -8.68; Co -1.87 -1.20 -8.69; Si -3.75 -2.26 -7.88; Si 3.75 -2.29 -7.87; N -4.55 -1.41 7.71; N -3.60 3.46 7.69; Ta -0.16 -1.41 9.14; Ta -1.10 1.31 9.15; Ta 1.73 0.76 9.17; Si 0.02 -0.12 -9.45; Ta -6.74 2.38 6.23; N -5.49 1.29 7.70; Co -3.79 2.03 -8.65; N 5.79 -0.87 7.69; Ta -2.99 -0.86 9.15; Co 3.77 2.05 -8.68; Ta 2.66 -1.96 9.14; Si -5.66 0.96 -7.87; N -8.31 1.85 4.76; Co 0.00 -4.45 -8.68; Ta 0.78 3.47 9.16; Si -1.87 3.13 -9.23; Ta -2.05 -3.58 9.13; Si 1.89 3.14 -9.44; Ta -3.92 1.85 9.16; Si 3.75 -0.12 -9.44; Si -3.75 -0.13 -9.44; Ta -2.04 4.02 9.16; Si -1.88 -3.37 -9.45; Si 1.88 -3.39 -9.45; Ta 4.54 0.22 9.16; Co 5.64 -1.17 -8.65; N 0.17 0.22 10.56; N -1.74 -1.93 10.55; Ta -5.80 -0.32 9.20; N 1.08 -2.51 10.55; N -2.66 0.79 10.58; N 2.99 -0.34 10.58; N -0.78 2.95 10.60; Si 0.03 2.03 -10.89; N 2.04 2.39 10.65; Si -1.89 -1.19 -10.92; Si 1.92 -1.23 -10.92; N -8.31 1.84 7.68; Ta -6.74 2.38 9.15; N -4.54 -1.40 10.65; Si -3.78 2.01 -10.90; N -3.60 3.46 10.60; Si 3.76 2.03 -10.93; Si -0.03 -4.51 -10.93; Co 0.01 -0.14 -11.91; Co -1.88 3.11 -11.43; N -5.49 1.31 10.64; N 5.78 -0.86 10.59; Ta -1.02 1.32 12.01; Ta -0.16 -1.41 12.06; Ta 1.73 0.73 12.06; Si 0.00 -2.31 -12.02; Si 5.63 -1.20 -10.90; Co 3.67 -0.13 -11.86; Co 1.93 3.19 -11.86; Ta -2.95 -0.84 12.05; Co -3.72 -0.22 -11.86; Ta 2.62 -2.02 12.00; Si 1.85 1.07 -12.32; Co -1.88 -3.39 -11.93; Si -1.92 1.10 -12.35; Co 1.87 -3.40 -11.94; Ta 0.80 3.53 12.09; Ta -2.09 -3.51 11.99; Ta -3.89 1.81 12.09; Ta 4.49 0.22 12.09; Ta -2.04 4.02 12.14; Si -3.85 -2.40 -12.33; Ta 3.60 2.94 12.30; Si 3.91 -2.35 -12.35; Si -5.51 0.91 -12.33; N -8.33 1.85 10.57; Ta -6.78 2.41 12.05; Si 7.40 -2.43 -12.36"}, "run_times": ["relaxations with the learned potential PET-MAD, which propose the guest's sites, 3 runs (96 to 189 atoms): 95 to 982 s each on 16 vCPUs (AMD EPYC).", "r²SCAN relaxation, 15 runs (96 to 189 atoms): 70 to 2,032 s each on 8 vCPUs (AMD EPYC, Intel Xeon).", "r²SCAN single point, with a search for lower electronic states, in the DFT code, 2 runs (96 atoms): 477 to 619 s each on 8 vCPUs (AMD EPYC).", "PBEsol stresses of the perfect crystal, for its lattice, in the DFT code (3 atoms): 6 s on 16 vCPUs (AMD EPYC).", "PBEsol single point, with a search for lower electronic states, in the DFT code, 2 runs (96 atoms): 207 to 275 s each on 8 vCPUs (AMD EPYC, Intel Xeon).", "RPBE stresses of the perfect crystal, for its lattice, in the DFT code (3 atoms): 6 s on 16 vCPUs (AMD EPYC).", "RPBE single point, with a search for lower electronic states, in the DFT code, 2 runs (96 atoms): 225 to 403 s each on 8 vCPUs (AMD EPYC, AMD EPYC 9755).", "r²SCAN single point, with a search for lower electronic states, in the DFT code, 2 runs (189 atoms): 69 to 684 s each on one H200.", "r²SCAN single point, with a search for lower electronic states, in the DFT code, 10 runs (189 atoms): 72 to 465 s each on one H100.", "PBEsol single point, with a search for lower electronic states, in the DFT code, 3 runs (189 atoms): 32 to 47 s each on one H100.", "PBEsol single point, with a search for lower electronic states, in the DFT code, 2 runs (189 atoms): 41 to 43 s each on one H200.", "RPBE single point, with a search for lower electronic states, in the DFT code, 3 runs (189 atoms): 37 to 57 s each on one H100.", "RPBE single point, with a search for lower electronic states, in the DFT code, 2 runs (189 atoms): 30 to 46 s each on one H200.", "r²SCAN relaxation (189 atoms): 21 s on one H200.", "r²SCAN relaxation, 3 runs (189 atoms): 571 to 592 s each on 16 vCPUs (AMD EPYC 9755, Intel Xeon 6975P-C).", "r²SCAN relaxation (189 atoms): 24 s on one H100."]}